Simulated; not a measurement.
{"formula": "Zr6RhN", "space_group": "P-1", "property": "plasma frequency and Fermi velocity", "method": {"name": "r²SCAN", "program": "The DFT code and BoltzTraP2 26.3.1", "known_error": "In our tests on 28 metals, its plasma frequencies missed the measured ones by 13% in the median and were mostly too high, most of all in the magnets Fe and FeSn, at 1.7 and 2.6 times the measured."}, "notes": ["BoltzTraP2 interpolated the bands from 5734 irreducible k-points. The sums over the Fermi surface are at 300 K, without spin–orbit coupling. The plasma frequency is Drude's, unscreened. All electrons are taken to have one mean free path λ, which isn't calculated. Correlations that make electrons heavier are left out."], "structure": {"cell": {"a": 5.098, "b": 5.726, "c": 5.866, "alpha": 97.5, "beta": 113.49, "gamma": 90.83}, "sites": [["Zr", "2i", 0.1066, 0.6351, 0.2402], ["Zr", "2i", 0.2616, 0.1773, 0.5168], ["Zr", "2i", 0.4359, 0.7095, 0.84], ["Rh", "1a", 0, 0, 0], ["N", "1h", 0.5, 0.5, 0.5]], "relaxed_in": "r²SCAN", "starting_structure": "a calculated one from the Alexandria database"}, "values": {"plasma_frequency_eV": 2.62, "rms_fermi_velocity_1e5_m_per_s": 2.79, "resistivity_times_mean_free_path_1e-16_ohm_m2": 21.6, "lowest_plasma_frequency_eV": 2.2, "highest_plasma_frequency_eV": 3.09, "resistivity_times_mean_free_path_along_best_axis_1e-16_ohm_m2": 16.2, "resistivity_times_mean_free_path_along_worst_axis_1e-16_ohm_m2": 30.9}, "ground_state": {"method": "r²SCAN", "program": "dft", "energy_above_hull_meV_per_atom": 70, "magnetic_order": "none"}, "notes_on_the_results": {"notes": ["The plasma frequency is 3.09 eV at 12° from [111], 2.48 at 20° from [1−10] and 2.20 at 3° from [01−1], with a root mean square of 2.62. On their own k-mesh, these sums have 0.65 states per eV and atom at the Fermi level.", "The resistivity times λ is 16.2 × 10⁻¹⁶ Ω m² at 13° from [111], 22.3 at 18° from [1−10] and 30.9 at 6° from [01−1], with a harmonic mean of 21.6."]}, "run_times": {"this_property": ["r²SCAN single point with band energies, 11 runs (8 atoms, 336 k-points): from 14 s (bands at 253 k-points) to 31 s (bands at 1,434 k-points) on 16 vCPUs (AMD EPYC), summing to 4.2 min.", "BoltzTraP2, band interpolation and Boltzmann transport, 3 runs (8 atoms, 6 bands): from 3 s (253 irreducible k-points) to 12 s (1,891 irreducible k-points) on 4 vCPUs (AMD EPYC), summing to 18 s.", "BoltzTraP2, band interpolation and Boltzmann transport (8 atoms, 6 bands, 5,734 irreducible k-points): 94 s on 32 vCPUs (AMD EPYC).", "Together these used 2.0 vCPU-hours."]}}